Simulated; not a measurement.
{"formula": "Cs2Am(AsO4)2", "space_group": "I4_1/amd", "property": "orbital make-up of the electronic states", "method": {"name": "r²SCAN, with Löwdin's projections of the states", "program": "our DFT code", "known_error": "In our tests on 61 crystals, our DFT code and VASP agreed within 0.05 eV on a centre and 1 point on a share nine times in ten, but another choice of orbitals often changes a share by 10 to 60% of itself, and typically moves a centre by 0.1 eV, or by 0.3 for an early metal's d and 0.7 for a metal's p."}, "notes": ["Our DFT code projects the states on free atoms' orbitals, made orthogonal by Löwdin's method, and our own script averages over energy, so counts and shares are approximate.", "A shell's centre is the mean energy of the middle 80% of its filled states, over all its element's atoms, and its marks are the means around their 10% and 90% points. Its count includes its share of the bonds, so a formally empty shell has one too.", "What a shell has below the lowest energy that is counted, as in the 2s bands of N, O and F, is left out, so its count can be short.", "Energies are from the valence-band top, and states are counted down to −12 eV, or −17 for Cs 5p and As 4s. A shell may have gaps between its marks, so its centre is a mean and needn't be a level. Weight in a distant band can pull a mark far out, and the centre too.", "In reality the 5f states of Am are much changed by spin–orbit coupling and by correlation, which are left out, so their figures are only a rough guide.", "The shares of the highest filled and the lowest empty state are means over any states that are degenerate with them. Those within 0.3 eV can differ, since a flatter band nearby can outweigh that state.", "The rest of the states lies in shells that aren't named, such as most elements' outer s, or in no orbital, as between the atoms. Most metals' empty p shells aren't projected on, so their neighbours' counts and shares take in part of that weight.", "The empty d shell of Cs isn't projected on, so the other atoms' shares take in part of that weight.", "The d shell of Am is wide enough to take in part of the neighbours' states, so its weight in the filled states can be too high.", "These states are calculated without spin–orbit coupling, which would split Cs 5p.", "The remaining notes are on the crystal's structure and ground state.", "Nearly all the compounds of Am from which the hull is built are copies of like elements' compounds, so a missing competing phase is likelier than usual.", "A partly filled 5f shell has several states in r²SCAN, and a calculation can end in one that is up to 0.1 eV per atom above the lowest, with another gap and another ranking of the magnetic orders. In our tests against measurement, r²SCAN bound trivalent americium too weakly, by about 0.8 eV for each Am atom, and tetravalent by 0.4. So it can make americium divalent where it really isn't.", "r²SCAN puts the filled 5f levels of americium too high and the empty ones too low, so the real gap may be much wider than r²SCAN's, as it was by 1.5 to 2 eV in our tests of three dioxides.", "r²SCAN can choose the wrong magnetic order, or give one to a crystal that really has none."], "caution": "The crystal's structure or ground state is in some doubt; see the notes after the results.", "structure": {"origin_choice": 2, "cell": {"a": 7.275, "c": 18.098}, "sites": [["Cs", "8c", 0, 0, 0], ["Am", "4b", 0, 0.25, 0.375], ["As", "8e", 0, 0.25, 0.198], ["O", "16h", 0, 0.0649, 0.6083], ["O", "16h", 0, 0.0734, 0.2585]], "relaxed_in": "r²SCAN", "starting_structure": "a guess, made by putting other elements into another crystal's structure, with its cell estimated from like compounds, by learned potentials and a fit to DFT's volumes"}, "values": {"filled_shells": {"Cs 5p": {"electrons_per_atom": 5.9, "centre_eV": -6.49, "lower_mark_eV": -7.2, "upper_mark_eV": -5.3}, "Am 6d": {"electrons_per_atom": 1.3, "centre_eV": -3.16, "lower_mark_eV": -6.3, "upper_mark_eV": -1.4}, "Am 5f": {"electrons_per_atom": 5.8, "centre_eV": -1.27, "lower_mark_eV": -2.7, "upper_mark_eV": -0.2}, "As 4s": {"electrons_per_atom": 0.5, "centre_eV": -7.99, "lower_mark_eV": -8.4, "upper_mark_eV": -6.7}, "As 4p": {"electrons_per_atom": 1.2, "centre_eV": -4.39, "lower_mark_eV": -5.3, "upper_mark_eV": -3.1}, "O 2p": {"electrons_per_atom": 4.9, "centre_eV": -2.13, "lower_mark_eV": -5.3, "upper_mark_eV": -0.6}}, "shares_within_0.3_eV_of_the_valence_band_top_percent": {"O 2p": 59, "Am 5f": 37, "the rest": 3}, "shares_within_0.3_eV_of_the_conduction_band_bottom_percent": {"Am 5f": 76, "O 2p": 19, "Am 6d": 1, "As 4p": 1, "the rest": 3}, "shares_of_the_highest_filled_state_percent": {"O 2p": 61, "Am 5f": 37, "the rest": 2}, "shares_of_the_lowest_empty_state_percent": {"Am 5f": 79, "O 2p": 16, "As 4p": 1, "Am 6d": 1, "As 4s": 1, "the rest": 4}, "other_spins_edge_below_the_valence_band_top_eV": 0.32, "other_spins_edge_above_the_conduction_band_bottom_eV": 2.11, "top_and_bottom_have_opposite_spins": false}, "ground_state": {"method": "r²SCAN", "program": "our DFT code", "energy_above_hull_meV_per_atom": 36, "magnetic_order": "ferromagnetic"}, "notes_on_the_results": {"notes": ["The highest energy at which Cs 5p holds most of the states is −5.58 eV, and the next band begins 0.30 eV above that.", "The remaining notes are on the crystal's structure and ground state.", "The ground state's moments on americium are the spins alone, without the orbital moments that spin–orbit coupling brings. The real moments on americium, and their order, may be quite different, or they may vanish."]}, "run_times": {"this_property": ["Our DFT code, r²SCAN single point with density of states (26 atoms, 5×5×5 k-mesh, 8×8×8 k-mesh for the density of states, spin-polarised): 2.1 min on 16 vCPUs (Intel Xeon)."]}}